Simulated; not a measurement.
{"formula": "ZrMnAs", "space_group": "P-62m", "property": "electric field gradients and quadrupole couplings", "method": {"name": "r²SCAN", "program": "dft", "known_error": "In our tests on 74 crystals, none a known magnet or with a U, 83 quadrupole couplings lay typically 10% from the measured ones, but small ones can be far off, and in four salts with nearly degenerate d orbitals Fe's Mössbauer splittings were mostly 1.6 to 3 times too large."}, "notes": ["The gradients are for atoms at rest. Vzz is the tensor's principal value of largest size. A coupling is the size of eQVzz/h, for the isotope's tabulated quadrupole moment Q (Stone, IAEA, INDC(NDS)-0833, 2021). A site's number counts its element's sites in the structure's order.", "The remaining notes are on the crystal's structure and ground state.", "A non-collinear magnetic order, of which none was calculated, may be lower.", "r²SCAN can give a metal moments that are too large, or that the real one lacks, and can choose the wrong order.", "r²SCAN's large moments on Mn made several metals' volumes over 5% too large in our tests."], "caution": "Some of these results are doubtful; see the notes after them.", "structure": {"cell": {"a": 6.815, "c": 3.741}, "sites": [["Zr", "3f", 0.4073, 0, 0], ["Mn", "3g", 0.7533, 0, 0.5], ["As", "1a", 0, 0, 0], ["As", "2d", "1/3", "2/3", 0.5]], "relaxed_in": "r²SCAN", "starting_structure": "a calculated one from the Alexandria database"}, "values": {"sites": {"Zr": {"Vzz_1e21_V_per_m2": 3.31, "asymmetry": 0.8, "isotope": "91Zr", "quadrupole_coupling_size_MHz": 14.1, "highest_NQR_line_MHz": 3.85}, "Mn": {"Vzz_1e21_V_per_m2": -1.54, "asymmetry": 0.65, "isotope": "55Mn", "quadrupole_coupling_size_MHz": 12.3, "highest_NQR_line_MHz": 3.44}, "As1": {"Vzz_1e21_V_per_m2": -0.22, "asymmetry": 0.07, "Vzz_axis": "at right angles to c (towards a neighbouring Zr)", "isotope": "75As", "quadrupole_coupling_size_MHz": 1.64, "highest_NQR_line_MHz": 0.821}, "As2": {"Vzz_1e21_V_per_m2": -5.38, "asymmetry": 0.1, "Vzz_axis": "along c", "isotope": "75As", "quadrupole_coupling_size_MHz": 40.5, "highest_NQR_line_MHz": 20.3}}}, "ground_state": {"method": "r²SCAN", "program": "dft", "energy_above_hull_meV_per_atom": 26, "magnetic_order": "antiferromagnetic"}, "notes_on_the_results": {"notes": ["At As1, a coarser mesh of k-points changes the gradient by 6%.", "By Löwdin's projections, As1's p orbital along the axis of Vzz holds 1.34 electrons, and the two across it 1.34 each on average; As2's p orbital along the axis of Vzz holds 1.32 electrons, and the two across it 1.31 each on average. These counts move charge from anions to cations, so they compare only between sites with like neighbours, and to about 0.03 electron. In our tests an imbalance of under 0.2 electron followed the gradient poorly.", "At Zr and Mn, a coarser mesh of k-points may change the gradient by up to a quarter, or by 0.04 × 10²¹ V/m² where it is small.", "The gradients are those of the magnetic state, whose order, uneven filling of the orbitals or slight distortion can give a site a gradient or an asymmetry that the structure's symmetry forbids. Where it makes a site's atoms differ, the largest is given. Vzz runs from +2.54 to +3.31 at Zr and from −1.54 to −1.37 at Mn. An NQR line leaves out the hyperfine field of that order, which would split it.", "Where the asymmetry is near 1, Vzz's sign and axis say little.", "The remaining notes are on the crystal's structure and ground state.", "In its magnetic order, a distortion strains the crystal by up to 0.3% and shifts atoms by up to 0.02 Å, which is averaged out in the structure that is given."]}, "run_times": {"this_property": ["r²SCAN single point with electric field gradients, 2 runs (18 atoms, spin-polarised): 75 s (300 k-points) and 1.8 min (616 k-points) on 16 vCPUs (Intel Xeon).", "r²SCAN single point (18 atoms, 300 k-points, spin-polarised): 51 s on 16 vCPUs (AMD EPYC).", "Together these used 63 vCPU-minutes."]}}